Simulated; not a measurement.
{"formula": "La2ScVS6", "space_group": "P2_1/c", "property": "band gap and magnetic moments under pressure", "method": {"name": "r²SCAN, from cells of slightly less and more volume with the shape and atoms relaxed, at 0 K", "program": "dft", "known_error": "In our tests of r²SCAN on nine mostly stiff crystals without moments, the gap's dE/d ln V was on average 1.0 eV from the measured one and its dE/dP 7 meV per GPa, though a soft crystal's error per GPa can be many times that, and those tests say nothing of a magnet's slopes."}, "notes": ["The remaining notes are on the crystal's structure and ground state.", "r²SCAN can choose the wrong magnetic order, or give one to a crystal that really has none."], "caution": "The crystal's structure or ground state is in some doubt; see the notes after the results.", "structure": {"cell": {"a": 6.491, "b": 7.108, "c": 11.44, "beta": 124.08}, "sites": [["La", "4e", 0.2832, 0.092, 0.7505], ["Sc", "2a", 0, 0, 0], ["V", "2d", 0.5, 0, 0.5], ["S", "4e", 0.1508, 0.0235, 0.2568], ["S", "4e", 0.242, 0.6866, 0.0525], ["S", "4e", 0.3746, 0.1957, 0.0526]], "relaxed_in": "r²SCAN", "starting_structure": "a calculated one from the Alexandria database"}, "values": {"gap_slope_with_pressure_meV_per_GPa": null, "gap_slope_with_log_volume_eV": null, "least_direct_gap_slope_with_log_volume_eV": null, "log_moment_slope_with_log_volume": null, "hydrostatic_bulk_modulus_GPa": null}, "ground_state": {"method": "r²SCAN", "program": "dft", "energy_above_hull_meV_per_atom": 14, "band_gap_eV": 0.19, "magnetic_order": "ferromagnetic"}, "notes_on_the_results": {"notes": ["Under pressure the cell's shape doesn't follow smoothly, so the numbers that follow may be far off, and don't count as results. With 1% less and more volume (steps of 0.01 in ln V), and the shape and atoms relaxed, in the same magnetic order, the pressure changes by +0.83 and −0.80 GPa, which is a bulk modulus of 81.3 GPa. Each 1% of volume changes a by 0.50%, b by 0.20% and c by 0.37%, and the angles too. The r²SCAN gap changes by −18 meV when squeezed and by +19 meV when stretched, so dE/d ln V is 1.82 eV and dE/dP is −22.3 meV per GPa. The least direct gap changes by −17 meV when squeezed and by +17 meV when stretched, so its dE/d ln V is 1.70 eV and its dE/dP is −20.9 meV per GPa. The integral of the spin density's size, which is 0.24 μB per atom, changes by −0.16% when squeezed and by +0.18% when stretched, so d ln m/d ln V is 0.17. The net moment doesn't change.", "The remaining notes are on the crystal's structure and ground state.", "The gap depends on the magnetic order: on the k-points of the final runs in r²SCAN, an order with opposed spins at +1.4 meV per V has a gap about 0.3 eV wider than the given order's.", "Calculated moments can open a gap as narrow as this crystal's in one that is really a metal, as r²SCAN's do in TaSe₂, though a real gap may also be wider."]}, "run_times": {"this_property": ["r²SCAN relaxation in a fixed cell, 9 runs (20 atoms, 96 k-points, spin-polarised): from 42 s to 2.6 min (both of those: 3 steps) on 16 vCPUs, summing to 12 min.", "r²SCAN single point with band energies, 3 runs (20 atoms, 96 k-points, spin-polarised): from 42 s (bands at 125 k-points) to 51 s (bands at 103 k-points) on 16 vCPUs (AMD EPYC), summing to 2.4 min.", "Together these used 3.7 vCPU-hours."]}}